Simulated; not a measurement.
{"formula": "TlSn2VBr8", "space_group": "P-1", "property": "electric field gradients and quadrupole couplings", "method": {"name": "r²SCAN+U+rVV10 (U = 1 eV on V)", "program": "dft", "known_error": "In our tests on 74 crystals, none a known magnet or with a U, 83 quadrupole couplings lay typically 10% from the measured ones, but small ones can be far off, and in four salts with nearly degenerate d orbitals Fe's Mössbauer splittings were mostly 1.6 to 3 times too large."}, "notes": ["The gradients are for atoms at rest. Vzz is the tensor's principal value of largest size. A coupling is the size of eQVzz/h, for the isotope's tabulated quadrupole moment Q (Stone, IAEA, INDC(NDS)-0833, 2021). A site's number counts its element's sites in the structure's order.", "Spin–orbit coupling is left out, which can move the gradients at and beside Tl and Sn. In our tests it moved some heavy elements' by next to nothing, and Bi's in Bi₂Se₃ by over half.", "We haven't compared a gradient at Tl with measurement, so the known error doesn't cover it.", "The gradients are those of the magnetic state, whose order, uneven filling of the orbitals or slight distortion can give a site a gradient or an asymmetry that the structure's symmetry forbids. Where it makes a site's atoms differ, the largest is given. An NQR line leaves out the hyperfine field of that order, which would split it.", "The remaining notes are on the crystal's structure and ground state.", "In our tests on five chlorides and bromides, the gap in r²SCAN with a U was up to 1.5 eV too narrow.", "r²SCAN+U+rVV10 can choose the wrong magnetic order, or give one to a crystal that really has none."], "caution": "Some of these results are doubtful; see the notes after them.", "structure": {"cell": {"a": 6.843, "b": 6.844, "c": 8.543, "alpha": 89.9, "beta": 71.5, "gamma": 98.01}, "sites": [["Tl", "1a", 0, 0, 0], ["Sn", "2i", 0.3534, 0.4466, 0.2681], ["V", "1b", 0, 0, 0.5], ["Br", "2i", 0.103, 0.7054, 0.6134], ["Br", "2i", 0.2238, 0.2184, 0.6331], ["Br", "2i", 0.2513, 0.5506, -0.0048], ["Br", "2i", 0.3262, 0.0371, 0.2288]], "relaxed_in": "r²SCAN+U+rVV10 (U = 1 eV on V)", "starting_structure": "a calculated one from the Alexandria database"}, "values": {"sites": {"Tl": {"Vzz_1e21_V_per_m2": -12.2, "asymmetry": 0.64}, "Sn": {"Vzz_1e21_V_per_m2": -6.77, "asymmetry": 0.25}, "V": {"Vzz_1e21_V_per_m2": -6.38, "asymmetry": 0.19, "isotope": "51V", "quadrupole_coupling_size_MHz": 8.02, "highest_NQR_line_MHz": 1.71}, "Br1": {"Vzz_1e21_V_per_m2": -13.3, "asymmetry": 0.71, "Vzz_axis": "at 89° to its shortest bond (to V)", "isotope": "79Br", "quadrupole_coupling_size_MHz": 99.0, "highest_NQR_line_MHz": 53.5}, "Br2": {"Vzz_1e21_V_per_m2": 18.2, "asymmetry": 0.87, "Vzz_axis": "towards a neighbouring V", "isotope": "79Br", "quadrupole_coupling_size_MHz": 135, "highest_NQR_line_MHz": 75.8}, "Br3": {"Vzz_1e21_V_per_m2": 16.6, "asymmetry": 0.82, "Vzz_axis": "at 18° to its shortest bond (to Sn)", "isotope": "79Br", "quadrupole_coupling_size_MHz": 124, "highest_NQR_line_MHz": 68.4}, "Br4": {"Vzz_1e21_V_per_m2": -17.9, "asymmetry": 0.43, "Vzz_axis": "at 90° to its shortest bond (to V)", "isotope": "79Br", "quadrupole_coupling_size_MHz": 134, "highest_NQR_line_MHz": 68.9}}}, "ground_state": {"method": "r²SCAN+U+rVV10", "program": "dft", "energy_above_hull_meV_per_atom": 54, "magnetic_order": "ferromagnetic", "kind_of_order_is_decided_in_this_method": false}, "notes_on_the_results": {"notes": ["By Löwdin's projections, Br2's p orbital along the axis of Vzz holds 1.71 electrons, and the two across it 1.85 each on average; Br3's p orbital along the axis of Vzz holds 1.66 electrons, and the two across it 1.84 each on average; Br4's p orbital along the axis of Vzz holds 1.88 electrons, and the two across it 1.73 each on average. These counts move charge from anions to cations, so they compare only between sites with like neighbours, and to about 0.03 electron. In our tests an imbalance of under 0.2 electron followed the gradient poorly.", "Where the asymmetry is near 1, Vzz's sign and axis say little.", "The remaining notes are on the crystal's structure and ground state.", "The crystal's relaxation moved far from the starting structure.", "The magnetic order is undecided, since the lowest states are too close to rank with confidence.", "The gap depends on the order: in r²SCAN+U+rVV10 and on the same k-points, another state, with opposed spins and no net moment, has a gap that is 0.12 eV wider.", "The electrons with a U may settle in several states, and this is the lowest that a search found in this cell."]}, "run_times": {"this_property": ["r²SCAN+U+rVV10 single point with electric field gradients (12 atoms, 120 k-points, spin-polarised): 82 s on 16 vCPUs (Intel Xeon).", "r²SCAN+U+rVV10 single point (12 atoms, 120 k-points, spin-polarised): 56 s on 16 vCPUs (Intel Xeon).", "Together these used 37 vCPU-minutes."]}}